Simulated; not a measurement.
{"formula": "Al5Sb3Po3", "space_group": "Pmm2", "property": "refractive index and optical absorption", "method": {"name": "r²SCAN+rVV10 by independent particles, moved to HSE06's gap, without excitons, local fields, phonons or spin–orbit coupling", "program": "dft", "known_error": "In our tests on 54 crystals with direct gaps over 1.2 eV, it missed the refractive index measured below the gap by 3% on average, while Abbe numbers were about a quarter too high, and absorption near the edge was often only half the measured."}, "notes": ["If p, d or f levels of Sb and Po form a band edge, spin–orbit coupling mixes them, which can brighten a weak or forbidden transition, though not one that parity forbids, and can shrink the spread between polarisations.", "The onsets share the error of HSE06's gap. We have no test against measurement on compounds of Po or At, and in our tests on 56 of Tl, Pb or Bi, HSE06 without spin–orbit coupling missed the measured gap by 0.5 eV on average, and was usually too wide.", "The remaining notes are on the crystal's structure and ground state.", "Nearly all the compounds of Po from which the hull is built are copies of like elements' compounds, so a missing competing phase is likelier than usual.", "The ground state's two gaps alone don't show whether spin–orbit coupling has inverted the bands.", "Without spin–orbit coupling, the gap in r²SCAN+rVV10 of a compound of Pb, Bi or Po can be far wider than the real one, as it is in PbTe and Bi₂Te₃.", "With spin–orbit coupling a gap in r²SCAN+rVV10 is usually too narrow, unless the bands are inverted, so it needn't be nearer the real one than the gap without."], "caution": "Some of these results are doubtful; see the notes after them.", "structure": {"cell": {"a": 4.331, "b": 13, "c": 6.187}, "sites": [["Al", "1a", 0, 0, 0], ["Al", "2g", 0, 0.3376, -0.0013], ["Al", "2h", 0.5, 0.1659, 0.5021], ["Sb", "1c", 0.5, 0, 0.2506], ["Sb", "2g", 0, 0.1683, 0.7535], ["Po", "1b", 0, 0.5, 0.7367], ["Po", "2h", 0.5, 0.3483, 0.2797]], "relaxed_in": "r²SCAN+rVV10", "starting_structure": "a guess, made by putting other elements into another crystal's structure, with its cell estimated from like compounds, by learned potentials and a fit to DFT's volumes"}, "values": {"refractive_index_at_long_wavelengths": 3.14, "electronic_permittivity": 9.83, "refractive_index_at_589_nm": 3.65, "refractive_index_at_589_nm_by_polarisation": {"along a": 3.46, "along b": 3.71, "along c": 3.76}, "birefringence_at_long_wavelengths": 0.015, "birefringence_at_589_nm": 0.3, "abbe_number": null, "onset_of_direct_absorption_at_1_per_μm_eV": 1.3, "onset_above_band_gap_eV": 0.51, "onset_of_direct_absorption_at_10_per_μm_eV": 2.46, "direct_absorption_at_589_nm_per_μm": 3.1, "efficiency_of_an_ideal_solar_cell_0.5_μm_thick_by_direct_absorption_percent": 17.1}, "ground_state": {"method": "r²SCAN+rVV10", "program": "dft", "energy_above_hull_meV_per_atom": 10, "magnetic_order": "none"}, "notes_on_the_results": {"notes": ["Every transition is moved up by 0.23 eV, which makes the least direct gap 0.86 eV, as in HSE06. The band gap in HSE06 is 0.79 eV, and without phonons nothing is absorbed between the two.", "The transition across r²SCAN+rVV10's least direct gap, at Γ, is weak: its Kane energy 2|p|²/m is 0.93 eV, as a mean over polarisations (2.8 along a, 0.00 along b and 0.00 along c). The first transition at that point whose mean Kane energy is 1 eV or more lies 0.90 eV higher.", "Direct absorption that is under 1 per μm, but can still matter in a thick piece, begins at the least direct gap of 0.86 eV.", "Some polarisation reaches 1 per μm at 0.91 eV, and at 1.79 eV all of them do, a spread of 0.87 eV. By axis, it is first reached at 0.91 eV along a, 1.79 eV along b and 1.77 eV along c.", "Up to 8 eV, the mean ε₂, smoothed by 0.1 eV, has a peak of 23 at 4.2 eV.", "Light of 589 nm lies above the direct gap, so the index there is the real part of a complex one, which we haven't tested and which can change fast with the wavelength. The mean index rises by 0.5015 from 656 to 486 nm, for an Abbe number of 5.3, which doesn't count, since the crystal absorbs at or near those wavelengths.", "Sunlight (AM1.5G) offers 55.2 mA/cm² above the band gap of 0.79 eV, of which a film 500 nm thick on a mirror, with no reflection at its front, absorbs 37.4 by direct transitions. With only the radiative loss of a perfect absorber with that gap, a film's efficiency would be 17.1%.", "Spin–orbit coupling, which is left out, narrows the least direct gap by 0.22 eV, and may move the onsets by as much. The absorption at 589 nm could then be much stronger. A solar cell's efficiency could be far from this one.", "Spin–orbit coupling may invert these bands, which would make this spectrum's edge false."]}, "run_times": {"this_property": ["HSE06 single point with band energies (11 atoms, 64 k-points, bands at 1 k-point): 35 s on 32 vCPUs (Intel Xeon).", "r²SCAN+rVV10 single point with independent-particle optics, 2 runs (11 atoms, 96 k-points): 1.7 min (1 k-point for the optics, 19 empty bands) and 25 min (61 empty bands, k·p interpolation between the k-points) on 4 vCPUs (Intel Xeon).", "Together these used 2.1 vCPU-hours."]}}